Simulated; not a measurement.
{"formula": "GeSi", "space_group": "F-43m", "property": "point defect", "of": {"defect": "La on Ge's site"}, "method": {"name": "r²SCAN supercell at one k-point, searched from several starting structures in PBEsol, corrected for its size, and set against HSE06's band edges, with the energies from a larger supercell of 256 atoms", "program": "VASP 6.6.1, with our DFT code for the band edges and the permittivity, and pydefect 0.10.1 for the correction", "known_error": "This sort of defect wasn't checked systematically, but donors' levels deeper than 0.1 eV were 0.4 eV from measured ones on average, and anion vacancies' 0.6 eV; formation energies were 0.5 eV off for Schottky and Frenkel pairs, nearly all in halides, and a like calculation of neutral oxygen vacancies was 0.8 eV off; those tests had no larger supercell. None of our checks against measurement used the larger supercell that is used here, or its k-point."}, "notes": ["Where La has a partly filled d or f shell, its levels are less sure, since r²SCAN misplaces such a shell."], "caution": "Some of these results are doubtful; see the notes after them.", "values": {"host_band_gap_eV": 1.1, "stable_charges": [1, 0, -1], "transition_levels": [{"charges": "+1/0", "above_valence_band_eV": 0.29, "below_conduction_band_eV": 0.81}, {"charges": "0/-1", "above_valence_band_eV": 0.43, "below_conduction_band_eV": 0.67}], "formation_energy_with_fermi_level_at_valence_band_top_eV": {"+1": 4.36, "0": 4.65, "-1": 5.08, "-2": 6.54}, "formation_energy_with_fermi_level_in_mid_gap_eV": 4.53, "growth_for_these_energies": {"favours_the_defect": "most", "chemical_potentials_from_elements_at_0_K_eV": {"La": -2.29, "Ge": 0.0}, "in_equilibrium_with": ["the phases into which the crystal would decompose, in its place", "elemental Ge", "solid La₆Ge₁₁ from the Materials Project"]}, "unpaired_electrons": {"+1": 0, "0": 1, "-1": 0}}, "structure": {"cell": {"a": 5.545}, "sites": [["Ge", "4a", 0, 0, 0], ["Si", "4c", 0.25, 0.25, 0.25]], "relaxed_in": "r²SCAN", "starting_structure": "a calculated one from the Materials Project"}, "ground_state": {"method": "r²SCAN", "program": "our DFT code", "energy_above_hull_meV_per_atom": 13, "magnetic_order": "none"}, "notes_on_the_results": {"notes": ["Charges from +1 to −2 were calculated, in a supercell of 54 atoms whose images lie 11.8 Å apart. There, at one mean-value k-point, away from Γ, VASP relaxed 14 defect structures with PBEsol, and then, with r²SCAN, the best at each charge that the defect held. A relaxation stops, often at its first step in the second functional, once it is predicted to gain under 4 meV more in the first or 8 meV in the second, and that gain is counted. One that runs out of steps may have up to 50 meV left. The size correction (after Kumagai and Oba) uses a static permittivity of 13.0.", "Aligned by the mean electrostatic potential, HSE06's valence-band top lies 0.20 eV below r²SCAN's, and its conduction-band bottom 0.13 eV above r²SCAN's, whose gap is 0.78 eV with the supercell's settings. Unless it is said below, a deep level stays put while those edges move, so its depth changes by that edge's shift.", "With r²SCAN, VASP also relaxed the states that come within 1 eV of being stable in a larger supercell, of 256 atoms whose images lie 19.2 Å apart, and corrected them likewise. That changed their energies by +0.99 eV at +1, +0.77 eV at 0, +0.45 eV at −1 and +0.27 eV at −2. That cell is body-centred cubic, and its one k-point, the zone's corner P, at (¼, ¼, ¼), keeps the whole symmetry of a tetrahedral site. The first cell's k-point doesn't, and so it splits degenerate levels, and can lower a defect's energy and distort it falsely. So a distortion that is described here may be partly or wholly false. The results include those changes, while the structures and the energy of any state that wasn't run there are the first cell's. Counting from the valence-band top, the first cell alone gave (+1/0) at 0.51 eV; (0/−1) at 0.75 eV. A still larger cell might move (+1/0), (0/−1) and the formation energy by up to as much again, either way.", "The structure changes from the first supercell to the larger, by about 0.3 Å at a charge of +1. So the energy at such a charge is that of the new form, while any structure that is described for it is the first cell's, which a larger crystal may not have.", "At a charge of −1, it has 4 Si at 2.78 to 3.00 Å and 2 Ge at 3.10 to 3.25 Å, where Ge had 4 Si at 2.40 Å, and lies 1.2 Å off the site, and one Si atom has moved 1.6 Å away from the defect's site. At a charge of 0, with one unpaired electron and 60% of the atoms' spin on two Si, one La and two Ge, it has 4 Si at 2.79 to 2.95 Å and 2 Ge at 3.21 Å, where Ge had 4 Si at 2.40 Å, and lies 1.2 Å off the site, and one Si atom has moved 1.4 Å away from the defect's site. At a charge of +1, it has 4 Si at 2.79 to 2.98 Å and 3 Ge at 3.22 to 3.38 Å, where Ge had 4 Si at 2.40 Å, and lies 1.2 Å off the site, and one Si atom has moved 1.2 Å away from the defect's site.", "These energies put the crystal 13 meV per atom above its competing phases of other formulas, which is within the functional's error, so it is taken as level with them, which narrows the chemical potentials' range or fixes them.", "No figures are given for its capture of an electron at a charge of 0, since the atoms' relaxation between the two charges was calculated only in the first supercell, whose k-point can distort them falsely.", "The supercell's shape and volume were held, and the strain around this La reaches its images, so the formation energies may be too high or too low.", "At a charge of −2, where it isn't stable, the last carriers may be the band's own, which only so small a cell holds near the defect. The charge 0 is stable by only 0.07 eV, which is within this method's error, so it may not be stable at all. At a charge of +1 and 0 the larger supercell changed the energy by far more than is usual, which may come from the first cell's k-point or from a change of structure, so the energies and levels there are less sure. Only the nearest neighbours are listed, so longer bonds may be left out.", "Another form of this crystal is 5 meV per atom lower, so this one may be unstable to a distortion that this supercell can't hold.", "The remaining notes are on the crystal's structure and ground state.", "At its size, the gap in r²SCAN is typically 20 to 40% too narrow, by our tests, and can be under half the real one."]}, "run_times": {"this_property": ["Our DFT code, r²SCAN single point (2 atoms, 6×6×6 k-mesh): 2 s on 4 vCPUs (AMD EPYC 9R05).", "Our DFT code, HSE06 single point with band energies (2 atoms, 7×7×7 k-mesh, bands at 3 k-points): 6 s on 16 vCPUs (AMD EPYC).", "Our DFT code, r²SCAN single point with band energies (2 atoms, 432 k-points, bands at 4 k-points): 3 s on 4 vCPUs (Intel Xeon 6975P-C).", "Our DFT code, r²SCAN DFPT Γ-point phonons, permittivity and Born charges with their ground state (2 atoms, 7×7×7 k-mesh, 10×10×10 k-mesh for the density and further k-points of its own for the field's response): 12 s on 4 vCPUs (Intel Xeon 6975P-C).", "pydefect, finite-size charge corrections, 18 runs: 2 to 3 s each on 4 vCPUs, summing to 42 s.", "Its runs, timed or not, include those on the perfect crystal, and any on an element, but not those behind its hull of competing phases."]}}